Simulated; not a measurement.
{"formula": "BiInMoO6", "space_group": "P-31c", "property": "electric field gradients and quadrupole couplings", "method": {"name": "r²SCAN", "program": "dft", "known_error": "In our tests on 74 crystals, 83 quadrupole couplings of various elements lay typically 10% from the measured ones, and within 25% four times in five, though small ones can be far off."}, "notes": ["The gradients are for atoms at rest. Vzz is the tensor's principal value of largest size. A coupling is the size of eQVzz/h, for the isotope's tabulated quadrupole moment Q (Stone, IAEA, INDC(NDS)-0833, 2021, and for Bi arXiv:2503.19488). The gradients are calculated with harder PAW data than usual, which can change the gradients at elements other than Bi by about a tenth.", "Spin–orbit coupling is left out, which can move the gradients at and beside Bi and In. In our tests it moved some heavy elements' by next to nothing, and Bi's in Bi₂Se₃ by over half."], "caution": "Some of these results are doubtful; see the notes after them.", "values": {"sites": {"Bi": {"Vzz_1e21_V_per_m2": -2.09, "asymmetry": 0.0, "Vzz_axis": "along c", "isotope": "209Bi", "quadrupole_coupling_size_MHz": 21.4, "highest_NQR_line_MHz": 3.56}, "In": {"Vzz_1e21_V_per_m2": 4.76, "asymmetry": 0.0, "isotope": "115In", "quadrupole_coupling_size_MHz": 88.9, "highest_NQR_line_MHz": 14.8}, "Mo": {"Vzz_1e21_V_per_m2": 2.71, "asymmetry": 0.0, "isotope": "95Mo", "quadrupole_coupling_size_MHz": 1.44, "highest_NQR_line_MHz": 0.432}, "O": {"Vzz_1e21_V_per_m2": -3.32, "asymmetry": 0.84, "isotope": "17O", "quadrupole_coupling_size_MHz": 2.05, "highest_NQR_line_MHz": 0.557}}}, "structure": {"cell": {"a": 5.397, "c": 9.667}, "sites": [["Bi", "2b", 0, 0, 0], ["In", "2c", "1/3", "2/3", 0.25], ["Mo", "2d", "2/3", "1/3", 0.25], ["O", "12i", 0.0316, 0.3798, 0.6376]], "relaxed_in": "r²SCAN", "starting_structure": "a calculated one from the Alexandria database"}, "ground_state": {"method": "r²SCAN", "program": "dft", "energy_above_hull_meV_per_atom": 134, "magnetic_order": "none"}, "notes_on_the_results": {"notes": ["By Löwdin's projections, Bi's p orbital along the axis of Vzz holds 0.48 electrons, and the two across it 0.47 each on average. These counts move charge from anions to cations, so they compare only between sites with like neighbours, and to about 0.03 electron. In our tests an imbalance of under 0.2 electron followed the gradient poorly.", "Where the asymmetry is near 1, Vzz's sign and axis say little.", "The remaining notes are on the crystal's structure and ground state.", "At its size, the gap in r²SCAN is typically 20 to 40% too narrow, by our tests, and can be under half the real one."]}, "run_times": {"this_property": ["r²SCAN single point with electric field gradients (18 atoms, 196 k-points, 800 eV cutoff): 19 s on 4 vCPUs (AMD EPYC).", "r²SCAN single point (18 atoms, 196 k-points): 12 s on 4 vCPUs (AMD EPYC).", "Together these used 2.1 vCPU-minutes."]}}